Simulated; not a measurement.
{"formula": "MnNbO4", "space_group": "P2/c", "property": "magnetic ground state among collinear orders", "method": {"name": "r²SCAN+U (U = 1.7 eV on Mn)", "program": "dft", "known_error": "On oxides and halides with a U in our tests, it told rightly whether a magnet has a net moment or is an antiferromagnet in 158 of 184, missed measured ordered moments by 0.3 μB on average, and gave an order to 10 of 11 that really have none. Its competing phases and elements may have used any of our builds. Put on one zero, their energies agreed within 0.13 meV per atom in nine of ten, but about one magnetic run in fifty ended in another state."}, "notes": ["The moments are spins alone, and a site's is that within a sphere whose radius is about 0.4 of its atom's shortest bond.", "A label such as O1 counts that element's sites, in the structure's order.", "In our tests on oxides, the gap in r²SCAN with a U missed measured ones by 0.5 eV on average, and was about as often too wide as too narrow."], "caution": "Some of these results are doubtful; see the notes after them.", "structure": {"cell": {"a": 4.665, "b": 5.686, "c": 4.963, "beta": 91.63}, "sites": [["Mn", "2e", 0, 0.1595, 0.25], ["Nb", "2f", 0.5, 0.6724, 0.25], ["O", "4g", 0.2268, 0.1242, 0.5698], ["O", "4g", 0.278, 0.3861, 0.0721]], "relaxed_in": "r²SCAN+U (U = 1.7 eV on Mn)", "starting_structure": "a calculated one from the Alexandria database"}, "values": {"magnetic_order": "antiferromagnetic", "kind_of_order_is_decided_in_this_method": true, "net_moment_μB_per_formula_unit": 0.0, "site_moments_μB": {"Mn": [3.31, -3.31], "O1": [0.03, -0.03]}, "list_of_orders": [{"order": "the ground state's order (spins opposed in all of the Mn–Mn pairs at 3.08 Å, all at 4.59 Å and all at 4.67 Å)", "energy_meV_per_magnetic_atom": -9.2}, {"order": "spins opposed in all of the Mn–Mn pairs at 3.08 Å, none at 4.59 Å and all at 4.67 Å", "energy_meV_per_magnetic_atom": -6.6}, {"order": "spins opposed in all of the Mn–Mn pairs at 3.08 Å, none at 4.59 Å and none at 4.67 Å", "energy_meV_per_magnetic_atom": -4.9}, {"order": "spins opposed in all of the Mn–Mn pairs at 3.08 Å, all at 4.59 Å and none at 4.67 Å", "energy_meV_per_magnetic_atom": -4.2}, {"order": "parallel spins", "energy_meV_per_magnetic_atom": 0}]}, "ground_state": {"method": "r²SCAN+U", "program": "dft", "energy_above_hull_meV_per_atom": 17}, "notes_on_the_results": {"notes": ["By their coarse meshes of k-points, the list's energies can be several meV off.", "In a separate calculation of its elastic constants at 0 K, a strain lowered the structure's energy, so it came out mechanically unstable. These values are for it undistorted.", "Spins are opposed in all of the Mn–Mn pairs at 3.07 Å. The spins form alternating (1 0 −2) layers, 2.2 Å apart.", "This is the lowest state found from 12 collinear starts. The list's distances and energies, per Mn, are from rougher runs with fewer k-points, on the structure relaxed from parallel spins. With the two compared states relaxed and with the full k-points, this state lies 9.9 meV per Mn below parallel spins. The list leaves out further states, from −2.9 up.", "The electrons with a U may settle in several states, and this is the lowest that a search found in this cell."]}}